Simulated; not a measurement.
{"formula": "BaPd4F12", "space_group": "Im-3m", "property": "magnetic ground state among collinear orders", "method": {"name": "r²SCAN", "program": "dft", "known_error": "On oxides and halides that come out as metals without a U in our tests, it told rightly whether a magnet has a net moment or is an antiferromagnet in 25 of 44, and gave moments to 32 of 38 that have no magnetic order. Its competing phases and elements may have used any of our builds. Put on one zero, their energies agreed within 0.13 meV per atom in nine of ten, but about one magnetic run in fifty ended in another state."}, "notes": ["The moments are spins alone, and a site's is that within a sphere whose radius is about 0.4 of its atom's shortest bond.", "Without a U, r²SCAN can turn an insulating oxide or halide with moments into a metal.", "r²SCAN can give a metal moments that are too large, or that the real one lacks, and can choose the wrong order."], "caution": "Some of these results are doubtful; see the notes after them.", "structure": {"cell": {"a": 8.28}, "sites": [["Ba", "2a", 0, 0, 0], ["Pd", "8c", 0.25, 0.25, 0.25], ["F", "24h", 0, 0.2372, 0.2372]], "relaxed_in": "r²SCAN", "starting_structure": "a calculated one from the Open Quantum Materials Database"}, "values": {"magnetic_order": "antiferromagnetic", "kind_of_order_is_decided_in_this_method": true, "net_moment_μB_per_formula_unit": 0.0, "site_moments_μB": {"Pd": [0.79, -0.79]}, "list_of_orders": [{"order": "the ground state's order (spins opposed in 2/3 of the Pd–Pd pairs at 4.12 Å)", "energy_meV_per_magnetic_atom": -20}, {"order": "spins opposed in all of the Pd–Pd pairs at 4.12 Å (0.4 μB on Pd)", "energy_meV_per_magnetic_atom": -4.5}, {"order": "spins opposed in half of the Pd–Pd pairs at 4.12 Å (0.4 μB on Pd)", "energy_meV_per_magnetic_atom": -0.6}, {"order": "no moments", "energy_meV_per_magnetic_atom": 0}]}, "ground_state": {"method": "r²SCAN", "program": "dft", "energy_above_hull_meV_per_atom": 75}, "notes_on_the_results": {"notes": ["By their coarse meshes of k-points, the list's energies can be several meV off.", "Spins are opposed in 2/3 of the Pd–Pd pairs at 4.14 Å and in 2/3 at 5.85 Å. The spins form alternating (110) layers, 2.9 Å apart. The pairs that F bridges at over 140° are Pd–F–Pd at 4.14 Å (172°), 2/3 opposed.", "This is the lowest state found from seven collinear starts. The list's distances and energies, per Pd, are from rougher runs with fewer k-points, on the structure relaxed from parallel spins. With the two compared states relaxed and with the full k-points, this state lies 40 meV per Pd below the state without moments.", "In its magnetic order, a distortion strains the crystal by up to 1.8% and shifts atoms by up to 0.02 Å, which is averaged out in the structure that is given. Before that averaging, Pd has 6 F (2 at 2.04 and 4 at 2.09 Å)."]}}